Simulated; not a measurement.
{"formula": "Rb3LiS2", "space_group": "Ibam", "property": "refractive index and optical absorption", "method": {"name": "r²SCAN+rVV10 by independent particles, moved to HSE06's gap, without excitons, local fields, phonons or spin–orbit coupling", "program": "dft", "known_error": "In our tests on 54 crystals with direct gaps over 1.2 eV, it missed the refractive index measured below the gap by 3% on average, while Abbe numbers were about a quarter too high, and absorption near the edge was often only half the measured."}, "notes": ["The onsets share the error of HSE06's gap. In our tests on 150 semiconductors to which it gave 1 to 4 eV, HSE06 missed the measured gap by 0.3 eV on average, and was up to about 1 eV too narrow in ionic ones.", "The remaining notes are on the crystal's structure and ground state.", "The gap in r²SCAN+rVV10 is typically 20 to 30% too narrow, by our tests."], "values": {"refractive_index_at_long_wavelengths": 1.86, "electronic_permittivity": 3.48, "refractive_index_at_589_nm": 1.94, "refractive_index_at_589_nm_by_polarisation": {"along a": 1.99, "along b": 1.93, "along c": 1.91}, "birefringence_at_long_wavelengths": 0.058, "birefringence_at_589_nm": 0.082, "abbe_number": 13, "onset_of_direct_absorption_at_1_per_μm_eV": 3.15, "onset_above_band_gap_eV": 0.15, "onset_of_direct_absorption_at_10_per_μm_eV": 3.94, "direct_absorption_at_589_nm_per_μm": 0, "efficiency_of_an_ideal_solar_cell_0.5_μm_thick_by_direct_absorption_percent": 3.0}, "structure": {"cell": {"a": 7.77, "b": 13.946, "c": 6.647}, "sites": [["Rb", "4a", 0, 0, 0.25], ["Rb", "8j", 0.1967, 0.3264, 0], ["Li", "4b", 0.5, 0, 0.25], ["S", "8j", 0.1926, 0.5974, 0]], "relaxed_in": "r²SCAN+rVV10", "starting_structure": "a calculated one from the Alexandria database"}, "ground_state": {"method": "r²SCAN+rVV10", "program": "dft", "energy_above_hull_meV_per_atom": 69, "magnetic_order": "none"}, "notes_on_the_results": {"notes": ["Every transition is moved up by 0.60 eV, which makes the least direct gap 3.09 eV, as in HSE06. The band gap in HSE06 is 3.00 eV, and without phonons nothing is absorbed between the two.", "The transition across r²SCAN+rVV10's least direct gap, at Γ, is forbidden or nearly so: its Kane energy 2|p|²/m is under 0.01 eV. The first transition at that point whose mean Kane energy is 1 eV or more lies 0.07 eV higher.", "The polarisations' onsets lie close together: their spread, from where one reaches 1 per μm to where all do, is 0.05 eV.", "Up to 10 eV, the mean ε₂, smoothed by 0.1 eV, has peaks of 2.9 at 4.7 eV and 5.2 at 6.8 eV.", "Sunlight (AM1.5G) offers 1.9 mA/cm² above the band gap of 3.00 eV, of which a film 500 nm thick on a mirror, with no reflection at its front, absorbs 1.2 by direct transitions. With only the radiative loss of a perfect absorber with that gap, a film's efficiency would be 3.0%."]}, "run_times": {"this_property": ["HSE06 single point with band energies (12 atoms, 32 k-points, bands at 5 k-points): 23 s on 16 vCPUs (Intel Xeon).", "r²SCAN+rVV10 single point with independent-particle optics (12 atoms, 48 k-points, 106 bands, k·p interpolation between the k-points): 53 s on 4 vCPUs (Intel Xeon).", "r²SCAN+rVV10 single point with independent-particle optics (12 atoms, 48 k-points, 1 k-point for the optics, 23 empty bands): 38 s on 4 vCPUs (Intel Xeon).", "Together these used 12 vCPU-minutes."]}}